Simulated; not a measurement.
{"material": "amorphous Al₀.₈B₀.₂O₁.₅ on 4H-SiC", "family": "amorphous insulators on GaN and silicon carbide", "design": {"channel": "4H-SiC", "host": "Al", "guest": "B", "share": 0.2, "nitrogen": 0}, "what": "one periodic stack of amorphous Al₀.₈B₀.₂O₁.₅ and 4H-SiC(0001), with two interfaces", "formula": "Al37B9C120H24O81Si120", "method": "Quenched from the melt with the learned potential PET-MAD, and partly relaxed in r²SCAN with the channel's inner planes held. The barriers use this stack's line-up, HSE06 edges for the channel, and dielectric-dependent PBE0 edges for the vibrating glass. The channel is two mirrored halves, whose backs are capped with hydrogen and face each other across a gap.", "check_against_measurements": {"summary": "Barriers for holes were compared with 18 photoemission values from three groups, mostly of simple oxides on GaN. A change of insulator within one group's values was 0.63 eV off, against 1.03 eV for predicting no change, but among the metal oxides alone it was hardly better than predicting no change. Barriers for electrons failed the same check (1.6 eV off, no better than no change), and oxynitrides, the interface's own dipole and the other properties are unchecked.", "properties": {"barrier for holes": {"bar": "missed, with an error in a change of 0.63 eV, where 0.5 was allowed and predicting no change gives 1.03", "least_change_taken_as_resolved": "0.65 eV"}}, "failed": {"barrier for electrons": "an error in a change of 1.63 eV, against a bar of 0.50 and 1.60 for predicting no change"}}, "known_limit": "Against 12 measured cases on GaN and SiC, ten of this method's conduction edges were within about 0.8 eV, as often high as low. MgO's was about 3 eV too low, and that of an oxide of Al and Ti 1.5 eV too high. So a change in the barrier for electrons between insulators was no better than predicting none.", "caveats": ["By our own rule, a cell is partly crystallised if its cations' strongest Bragg peak is over half a perfect crystal's. Glassy ones have 0.15 to 0.4 of it, and some lie between.", "The hybrid's gaps of these glasses can miss those of real films by about 2 eV either way. Silica's is 9.9 eV against a measured 8.9 (Afanas'ev and Stesmans, 2000), and MgO's barriers on GaN are 2.3 eV for holes and 0.1 for electrons, against a measured 1.2 and 2.8 (Supardan and colleagues, 2019)."], "against_photoemission": "This very pair wasn't compared. In the check's Al₂O₃ on 4H-SiC, the insulator's conduction edge over the channel's valence edge is 0.82 eV below one group's measured value, and the barrier for holes is 0.71 eV above one group's measured value. This design may miss by another amount.", "quench_ps": 13.8, "partly_crystallised": false, "strongest_bragg_peak_of_the_cations": 0.211, "barriers_ev": {"electrons": 2.254, "holes": 2.291}, "r2scan_gap_at_one_k_point_ev": 2.995, "largest_force_left_ev_angstrom": 0.095, "structure_from_learned_potential": {"lattice_angstrom": [[9.228, 5.328, 0.0], [-9.228, 5.328, 0.0], [0.0, 0.0, 44.347]], "sites_fractional": [["Si", 0.0025, 0.5019, 0.6173], ["Si", 0.1629, 0.8335, 0.6169], ["Si", 0.0005, 0.0017, 0.617], ["Si", 0.1602, 0.3338, 0.6187], ["Si", 0.3326, 0.6721, 0.6186], ["Si", 0.333, 0.1677, 0.6182], ["Si", 0.4962, 0.4941, 0.6203], ["Si", 0.6619, 0.833, 0.6172], ["Si", 0.5011, 0.0038, 0.617], ["Si", 0.6676, 0.3328, 0.6173], ["Si", 0.8295, 0.6695, 0.6194], ["Si", 0.8303, 0.1696, 0.6177], ["C", 0.1664, 0.6695, 0.6035], ["C", 0.3311, 0.0002, 0.6042], ["C", 0.1665, 0.1687, 0.6043], ["C", 0.3313, 0.5017, 0.6059], ["C", 0.4983, 0.8351, 0.6036], ["C", 0.4986, 0.3318, 0.6039], ["C", 0.6617, 0.6646, 0.6046], ["C", 0.8327, 0.0013, 0.6046], ["C", 0.6658, 0.1664, 0.6024], ["C", 0.8347, 0.5046, 0.605], ["C", 0.9975, 0.8341, 0.6035], ["C", 0.9964, 0.3339, 0.6029], ["Si", 0.1666, 0.667, 0.5609], ["Si", 0.333, 0.0003, 0.5611], ["Si", 0.1667, 0.1672, 0.5613], ["Si", 0.3332, 0.5005, 0.5622], ["Si", 0.4997, 0.8333, 0.561], ["Si", 0.4995, 0.333, 0.5614], ["Si", 0.6654, 0.6656, 0.5617], ["Si", 0.8334, 0.0004, 0.5613], ["Si", 0.6667, 0.1666, 0.5606], ["Si", 0.8336, 0.5011, 0.5617], ["Si", 0.9993, 0.8331, 0.561], ["Si", 0.9992, 0.3334, 0.5609], ["C", 0.1667, 0.5, 0.5471], ["C", 0.3333, 0.8333, 0.5471], ["C", 0.1667, 1.0, 0.5471], ["C", 0.3333, 0.3333, 0.5471], ["C", 0.5, 0.6667, 0.5471], ["C", 0.5, 0.1667, 0.5471], ["C", 0.6667, 0.5, 0.5471], ["C", 0.8333, 0.8333, 0.5471], ["C", 0.6667, 1.0, 0.5471], ["C", 0.8333, 0.3333, 0.5471], ["C", 0.0, 0.6667, 0.5471], ["C", 0.0, 0.1667, 0.5471], ["Si", 0.1667, 0.5, 0.5044], ["Si", 0.3333, 0.8333, 0.5044], ["Si", 0.1667, 1.0, 0.5044], ["Si", 0.3333, 0.3333, 0.5044], ["Si", 0.5, 0.6667, 0.5044], ["Si", 0.5, 0.1667, 0.5044], ["Si", 0.6667, 0.5, 0.5044], ["Si", 0.8333, 0.8333, 0.5044], ["Si", 0.6667, 1.0, 0.5044], ["Si", 0.8333, 0.3333, 0.5044], ["Si", 0.0, 0.6667, 0.5044], ["Si", 0.0, 0.1667, 0.5044], ["C", 0.1667, 0.6667, 0.4902], ["C", 0.3333, 0.0, 0.4902], ["C", 0.1667, 0.1667, 0.4902], ["C", 0.3333, 0.5, 0.4902], ["C", 0.5, 0.8333, 0.4902], ["C", 0.5, 0.3333, 0.4902], ["C", 0.6667, 0.6667, 0.4902], ["C", 0.8333, 0.0, 0.4902], ["C", 0.6667, 0.1667, 0.4902], ["C", 0.8333, 0.5, 0.4902], ["C", 0.0, 0.8333, 0.4902], ["C", 0.0, 0.3333, 0.4902], ["Si", 0.1667, 0.6667, 0.4476], ["Si", 0.3333, 0.0, 0.4476], ["Si", 0.1667, 0.1667, 0.4476], ["Si", 0.3333, 0.5, 0.4476], ["Si", 0.5, 0.8333, 0.4476], ["Si", 0.5, 0.3333, 0.4476], ["Si", 0.6667, 0.6667, 0.4476], ["Si", 0.8333, 0.0, 0.4476], ["Si", 0.6667, 0.1667, 0.4476], ["Si", 0.8333, 0.5, 0.4476], ["Si", 0.0, 0.8333, 0.4476], ["Si", 0.0, 0.3333, 0.4476], ["C", 1.0, 0.5, 0.4336], ["C", 0.1667, 0.8333, 0.4336], ["C", 0.0, 0.0, 0.4336], ["C", 0.1667, 0.3333, 0.4336], ["C", 0.3333, 0.6667, 0.4336], ["C", 0.3333, 0.1667, 0.4336], ["C", 0.5, 0.5, 0.4336], ["C", 0.6667, 0.8333, 0.4336], ["C", 0.5, 1.0, 0.4336], ["C", 0.6667, 0.3333, 0.4336], ["C", 0.8333, 0.6667, 0.4336], ["C", 0.8333, 0.1667, 0.4336], ["Si", 1.0, 0.5, 0.3908], ["Si", 0.1667, 0.8333, 0.3908], ["Si", 0.0, 0.0, 0.3908], ["Si", 0.1667, 0.3333, 0.3908], ["Si", 0.3333, 0.6667, 0.3908], ["Si", 0.3333, 0.1667, 0.3908], ["Si", 0.5, 0.5, 0.3908], ["Si", 0.6667, 0.8333, 0.3908], ["Si", 0.5, 1.0, 0.3908], ["Si", 0.6667, 0.3333, 0.3908], ["Si", 0.8333, 0.6667, 0.3908], ["Si", 0.8333, 0.1667, 0.3908], ["C", 0.1667, 0.6667, 0.3766], ["C", 0.3333, 0.0, 0.3766], ["C", 0.1667, 0.1667, 0.3766], ["C", 0.3333, 0.5, 0.3766], ["C", 0.5, 0.8333, 0.3766], ["C", 0.5, 0.3333, 0.3766], ["C", 0.6667, 0.6667, 0.3766], ["C", 0.8333, 0.0, 0.3766], ["C", 0.6667, 0.1667, 0.3766], ["C", 0.8333, 0.5, 0.3766], ["C", 0.0, 0.8333, 0.3766], ["C", 0.0, 0.3333, 0.3766], ["H", 0.1667, 0.6667, 0.3525], ["H", 0.3333, 0.0, 0.3525], ["H", 0.1667, 0.1667, 0.3525], ["H", 0.3333, 0.5, 0.3525], ["H", 0.5, 0.8333, 0.3525], ["H", 0.5, 0.3333, 0.3525], ["H", 0.6667, 0.6667, 0.3525], ["H", 0.8333, 0.0, 0.3525], ["H", 0.6667, 0.1667, 0.3525], ["H", 0.8333, 0.5, 0.3525], ["H", 0.0, 0.8333, 0.3525], ["H", 0.0, 0.3333, 0.3525], ["Si", 0.9941, 0.4937, 0.9974], ["Si", 0.1668, 0.8374, 0.9983], ["Si", 0.0038, 0.0045, 0.0032], ["Si", 0.1694, 0.3387, 0.9996], ["Si", 0.3357, 0.6678, 0.9997], ["Si", 0.3365, 0.1685, 0.0009], ["Si", 0.5027, 0.5029, 0.0003], ["Si", 0.6703, 0.8384, 0.9998], ["Si", 0.5012, 0.9982, 0.9998], ["Si", 0.6661, 0.3265, 0.0009], ["Si", 0.8353, 0.6693, 0.0008], ["Si", 0.8377, 0.1663, 0.0003], ["C", 0.1637, 0.6654, 0.0112], ["C", 0.3355, 0.9996, 0.0141], ["C", 0.1707, 0.1722, 0.0149], ["C", 0.3358, 0.5019, 0.0143], ["C", 0.5016, 0.8335, 0.0141], ["C", 0.5032, 0.3355, 0.0139], ["C", 0.6687, 0.6704, 0.0137], ["C", 0.8348, 0.0007, 0.015], ["C", 0.6683, 0.1627, 0.0145], ["C", 0.8323, 0.4989, 0.0134], ["C", 0.0015, 0.8348, 0.0148], ["C", 0.0009, 0.3343, 0.014], ["Si", 0.1656, 0.6662, 0.0556], ["Si", 0.3336, 0.9995, 0.0566], ["Si", 0.1676, 0.1682, 0.0572], ["Si", 0.3335, 0.5002, 0.0568], ["Si", 0.5002, 0.8334, 0.0567], ["Si", 0.5005, 0.3338, 0.0568], ["Si", 0.6669, 0.6675, 0.0567], ["Si", 0.8331, 0.0001, 0.0573], ["Si", 0.6668, 0.1657, 0.057], ["Si", 0.8335, 0.4997, 0.0565], ["Si", 0.0005, 0.8333, 0.0571], ["Si", 0.0002, 0.3338, 0.0566], ["C", 0.1667, 0.5, 0.0708], ["C", 0.3333, 0.8333, 0.0708], ["C", 0.1667, 1.0, 0.0708], ["C", 0.3333, 0.3333, 0.0708], ["C", 0.5, 0.6667, 0.0708], ["C", 0.5, 0.1667, 0.0708], ["C", 0.6667, 0.5, 0.0708], ["C", 0.8333, 0.8333, 0.0708], ["C", 0.6667, 1.0, 0.0708], ["C", 0.8333, 0.3333, 0.0708], ["C", 0.0, 0.6667, 0.0708], ["C", 0.0, 0.1667, 0.0708], ["Si", 0.1667, 0.5, 0.1136], ["Si", 0.3333, 0.8333, 0.1136], ["Si", 0.1667, 1.0, 0.1136], ["Si", 0.3333, 0.3333, 0.1136], ["Si", 0.5, 0.6667, 0.1136], ["Si", 0.5, 0.1667, 0.1136], ["Si", 0.6667, 0.5, 0.1136], ["Si", 0.8333, 0.8333, 0.1136], ["Si", 0.6667, 1.0, 0.1136], ["Si", 0.8333, 0.3333, 0.1136], ["Si", 0.0, 0.6667, 0.1136], ["Si", 0.0, 0.1667, 0.1136], ["C", 0.1667, 0.6667, 0.1278], ["C", 0.3333, 0.0, 0.1278], ["C", 0.1667, 0.1667, 0.1278], ["C", 0.3333, 0.5, 0.1278], ["C", 0.5, 0.8333, 0.1278], ["C", 0.5, 0.3333, 0.1278], ["C", 0.6667, 0.6667, 0.1278], ["C", 0.8333, 0.0, 0.1278], ["C", 0.6667, 0.1667, 0.1278], ["C", 0.8333, 0.5, 0.1278], ["C", 0.0, 0.8333, 0.1278], ["C", 0.0, 0.3333, 0.1278], ["Si", 0.1667, 0.6667, 0.1703], ["Si", 0.3333, 0.0, 0.1703], ["Si", 0.1667, 0.1667, 0.1703], ["Si", 0.3333, 0.5, 0.1703], ["Si", 0.5, 0.8333, 0.1703], ["Si", 0.5, 0.3333, 0.1703], ["Si", 0.6667, 0.6667, 0.1703], ["Si", 0.8333, 0.0, 0.1703], ["Si", 0.6667, 0.1667, 0.1703], ["Si", 0.8333, 0.5, 0.1703], ["Si", 0.0, 0.8333, 0.1703], ["Si", 0.0, 0.3333, 0.1703], ["C", 1.0, 0.5, 0.1844], ["C", 0.1667, 0.8333, 0.1844], ["C", 0.0, 0.0, 0.1844], ["C", 0.1667, 0.3333, 0.1844], ["C", 0.3333, 0.6667, 0.1844], ["C", 0.3333, 0.1667, 0.1844], ["C", 0.5, 0.5, 0.1844], ["C", 0.6667, 0.8333, 0.1844], ["C", 0.5, 1.0, 0.1844], ["C", 0.6667, 0.3333, 0.1844], ["C", 0.8333, 0.6667, 0.1844], ["C", 0.8333, 0.1667, 0.1844], ["Si", 1.0, 0.5, 0.2271], ["Si", 0.1667, 0.8333, 0.2271], ["Si", 0.0, 0.0, 0.2271], ["Si", 0.1667, 0.3333, 0.2271], ["Si", 0.3333, 0.6667, 0.2271], ["Si", 0.3333, 0.1667, 0.2271], ["Si", 0.5, 0.5, 0.2271], ["Si", 0.6667, 0.8333, 0.2271], ["Si", 0.5, 1.0, 0.2271], ["Si", 0.6667, 0.3333, 0.2271], ["Si", 0.8333, 0.6667, 0.2271], ["Si", 0.8333, 0.1667, 0.2271], ["C", 0.1667, 0.6667, 0.2413], ["C", 0.3333, 0.0, 0.2413], ["C", 0.1667, 0.1667, 0.2413], ["C", 0.3333, 0.5, 0.2413], ["C", 0.5, 0.8333, 0.2413], ["C", 0.5, 0.3333, 0.2413], ["C", 0.6667, 0.6667, 0.2413], ["C", 0.8333, 0.0, 0.2413], ["C", 0.6667, 0.1667, 0.2413], ["C", 0.8333, 0.5, 0.2413], ["C", 0.0, 0.8333, 0.2413], ["C", 0.0, 0.3333, 0.2413], ["H", 0.1667, 0.6667, 0.2655], ["H", 0.3333, 0.0, 0.2655], ["H", 0.1667, 0.1667, 0.2655], ["H", 0.3333, 0.5, 0.2655], ["H", 0.5, 0.8333, 0.2655], ["H", 0.5, 0.3333, 0.2655], ["H", 0.6667, 0.6667, 0.2655], ["H", 0.8333, 0.0, 0.2655], ["H", 0.6667, 0.1667, 0.2655], ["H", 0.8333, 0.5, 0.2655], ["H", 0.0, 0.8333, 0.2655], ["H", 0.0, 0.3333, 0.2655], ["O", 0.0333, 0.5087, 0.6543], ["O", 0.3316, 0.7043, 0.6555], ["O", 0.2927, 0.1495, 0.7847], ["O", 0.8267, 0.6958, 0.8609], ["O", 0.3807, 0.0477, 0.7469], ["Al", 0.1683, 0.9987, 0.6725], ["O", 0.8331, 0.3304, 0.7986], ["O", 0.4066, 0.5234, 0.7486], ["O", 0.0396, 0.2287, 0.7073], ["O", 0.7817, 0.2968, 0.9162], ["O", 0.9666, 0.1482, 0.9159], ["Al", 0.1695, 0.0212, 0.9481], ["O", 0.3186, 0.1534, 0.656], ["O", 0.4846, 0.6874, 0.801], ["Al", 0.5052, 0.8378, 0.7817], ["O", 0.5407, 0.2388, 0.6996], ["Al", 0.6599, 0.1848, 0.6788], ["Al", 0.3824, 0.532, 0.8263], ["Al", 0.8204, 0.859, 0.8524], ["O", 0.4555, 0.6786, 0.9144], ["Al", 0.4749, 0.8617, 0.6798], ["O", 0.6248, 0.0244, 0.7023], ["O", 0.6259, 0.9911, 0.9138], ["O", 0.8074, 0.4643, 0.7368], ["O", 0.7523, 0.5563, 0.8046], ["O", 0.6681, 0.3014, 0.9644], ["O", 0.9103, 0.636, 0.9178], ["O", 0.8592, 0.3453, 0.699], ["Al", 0.3684, 0.2285, 0.9017], ["Al", 0.986, 0.3244, 0.6752], ["O", 0.8721, 0.841, 0.9248], ["O", 0.5537, 0.5541, 0.8339], ["B", 0.1904, 0.3412, 0.7055], ["Al", 0.7004, 0.5309, 0.843], ["O", 0.9939, 0.5537, 0.7807], ["B", 0.9744, 0.4297, 0.7967], ["Al", 0.6704, 0.9112, 0.7224], ["O", 0.356, 0.6765, 0.9631], ["O", 0.8284, 0.9181, 0.7063], ["Al", 0.4581, 0.1364, 0.7832], ["O", 0.6859, 0.9223, 0.7624], ["O", 0.4889, 0.4674, 0.6563], ["O", 0.1359, 0.0026, 0.7111], ["Al", 0.1221, 0.4739, 0.874], ["B", 0.9044, 0.4767, 0.714], ["O", 0.6819, 0.8636, 0.9621], ["O", 0.0939, 0.4326, 0.8065], ["O", 0.5043, 0.1773, 0.9078], ["O", 0.1593, 0.8616, 0.9621], ["B", 0.3106, 0.7342, 0.842], ["Al", 0.7829, 0.4462, 0.7797], ["Al", 0.3203, 0.523, 0.9327], ["Al", 0.862, 0.981, 0.7853], ["Al", 0.183, 0.0205, 0.758], ["O", 0.644, 0.4653, 0.9274], ["Al", 0.3003, 0.1834, 0.8265], ["O", 0.4098, 0.8578, 0.8551], ["O", 0.853, 0.1598, 0.9629], ["O", 0.6723, 0.3196, 0.6528], ["Al", 0.4503, 0.3404, 0.6854], ["O", 0.9995, 0.9887, 0.8645], ["O", 0.2898, 0.5949, 0.8518], ["Al", 0.0032, 0.3134, 0.938], ["O", 0.1883, 0.1015, 0.9138], ["O", 0.1543, 0.8335, 0.6554], ["O", 0.6826, 0.3927, 0.8632], ["Al", 0.0925, 0.1569, 0.8855], ["O", 0.0121, 0.0169, 0.9661], ["O", 0.7121, 0.9136, 0.8711], ["O", 0.1702, 0.9939, 0.8301], ["O", 0.0009, 0.9856, 0.6557], ["Al", 0.9692, 0.674, 0.8792], ["Al", 0.8644, 0.9947, 0.941], ["Al", 0.6123, 0.147, 0.9367], ["O", 0.5975, 0.3042, 0.7688], ["O", 0.9612, 0.4589, 0.9603], ["Al", 0.497, 0.025, 0.8364], ["O", 0.5072, 0.9911, 0.7968], ["B", 0.1032, 0.9416, 0.8562], ["O", 0.2881, 0.2218, 0.8669], ["O", 0.5128, 0.0111, 0.6541], ["O", 0.5091, 0.7559, 0.7093], ["Al", 0.3502, 0.6196, 0.7277], ["O", 0.4996, 0.5126, 0.9634], ["O", 0.3289, 0.1615, 0.9646], ["O", 0.0268, 0.6023, 0.7077], ["O", 0.3973, 0.3961, 0.9192], ["O", 0.8277, 0.1828, 0.6551], ["O", 0.073, 0.2929, 0.8627], ["B", 0.8731, 0.7239, 0.9346], ["O", 0.0097, 0.543, 0.8692], ["Al", 0.8183, 0.842, 0.6701], ["O", 0.2069, 0.4805, 0.7065], ["Al", 0.1575, 0.7097, 0.7836], ["O", 0.7853, 0.8335, 0.8117], ["Al", 0.6672, 0.2576, 0.8837], ["O", 0.6648, 0.8411, 0.6546], ["O", 0.3008, 0.8145, 0.7], ["Al", 0.6187, 0.3486, 0.7307], ["B", 0.5239, 0.4593, 0.9363], ["O", 0.1474, 0.4517, 0.9132], ["O", 0.2877, 0.2993, 0.7038], ["O", 0.1291, 0.321, 0.6543], ["O", 0.6446, 0.0975, 0.8648], ["Al", 0.0034, 0.0535, 0.719], ["Al", 0.2937, 0.8708, 0.7361], ["O", 0.2415, 0.7395, 0.817], ["Al", 0.083, 0.2791, 0.8224], ["O", 0.1428, 0.8343, 0.7604], ["Al", 0.1533, 0.6734, 0.6769], ["O", 0.9455, 0.1228, 0.8089], ["O", 0.5583, 0.4672, 0.7185], ["B", 0.6586, 0.9915, 0.8827], ["O", 0.003, 0.0144, 0.7578], ["O", 0.1143, 0.8471, 0.8743], ["O", 0.3324, 0.7448, 0.757], ["O", 0.1677, 0.3609, 0.9627], ["O", 0.6557, 0.6319, 0.7592], ["O", 0.2738, 0.3432, 0.8185], ["Al", 0.5171, 0.8233, 0.9388], ["O", 0.8284, 0.6949, 0.6559], ["Al", 0.6498, 0.6552, 0.7985], ["Al", 0.8027, 0.4564, 0.9382], ["B", 0.5392, 0.5435, 0.7423], ["O", 0.4632, 0.1649, 0.8256], ["O", 0.8365, 0.662, 0.9639], ["O", 0.5126, 0.9926, 0.9621]]}, "structure_after_r2scan": {"lattice_angstrom": [[9.228, 5.328, 0.0], [-9.228, 5.328, 0.0], [0.0, 0.0, 44.347]], "sites_fractional": [["Si", 0.0025, 0.501, 0.6173], ["Si", 0.1631, 0.8325, 0.6168], ["Si", 0.0007, 0.0008, 0.617], ["Si", 0.1603, 0.3326, 0.6187], ["Si", 0.3327, 0.6707, 0.6184], ["Si", 0.3333, 0.1668, 0.6181], ["Si", 0.4964, 0.4928, 0.6202], ["Si", 0.6617, 0.832, 0.6173], ["Si", 0.5011, 0.0026, 0.6169], ["Si", 0.6674, 0.3317, 0.6174], ["Si", 0.8293, 0.6684, 0.6193], ["Si", 0.8304, 0.1688, 0.6177], ["C", 0.1663, 0.6685, 0.6034], ["C", 0.3314, 0.9993, 0.6041], ["C", 0.1666, 0.1679, 0.6043], ["C", 0.3315, 0.5006, 0.6059], ["C", 0.4984, 0.8342, 0.6035], ["C", 0.4989, 0.331, 0.6038], ["C", 0.6614, 0.6637, 0.6046], ["C", 0.8328, 0.0005, 0.6047], ["C", 0.6658, 0.1656, 0.6024], ["C", 0.8346, 0.5035, 0.6051], ["C", 0.9979, 0.8333, 0.6035], ["C", 0.9967, 0.3331, 0.6029], ["Si", 0.1666, 0.667, 0.561], ["Si", 0.3331, 0.0001, 0.5612], ["Si", 0.1667, 0.167, 0.5614], ["Si", 0.3332, 0.5003, 0.5622], ["Si", 0.4997, 0.8331, 0.561], ["Si", 0.4995, 0.3327, 0.5614], ["Si", 0.6652, 0.6653, 0.5618], ["Si", 0.8335, 0.0003, 0.5614], ["Si", 0.6667, 0.1664, 0.5607], ["Si", 0.8336, 0.501, 0.5618], ["Si", 0.9993, 0.8329, 0.5611], ["Si", 0.9991, 0.3332, 0.561], ["C", 0.1667, 0.5, 0.5471], ["C", 0.3333, 0.8333, 0.5471], ["C", 0.1667, 1.0, 0.5471], ["C", 0.3333, 0.3333, 0.5471], ["C", 0.5, 0.6667, 0.5471], ["C", 0.5, 0.1667, 0.5471], ["C", 0.6667, 0.5, 0.5471], ["C", 0.8333, 0.8333, 0.5471], ["C", 0.6667, 1.0, 0.5471], ["C", 0.8333, 0.3333, 0.5471], ["C", 0.0, 0.6667, 0.5471], ["C", 0.0, 0.1667, 0.5471], ["Si", 0.1667, 0.5, 0.5044], ["Si", 0.3333, 0.8333, 0.5044], ["Si", 0.1667, 1.0, 0.5044], ["Si", 0.3333, 0.3333, 0.5044], ["Si", 0.5, 0.6667, 0.5044], ["Si", 0.5, 0.1667, 0.5044], ["Si", 0.6667, 0.5, 0.5044], ["Si", 0.8333, 0.8333, 0.5044], ["Si", 0.6667, 1.0, 0.5044], ["Si", 0.8333, 0.3333, 0.5044], ["Si", 0.0, 0.6667, 0.5044], ["Si", 0.0, 0.1667, 0.5044], ["C", 0.1667, 0.6667, 0.4902], ["C", 0.3333, 0.0, 0.4902], ["C", 0.1667, 0.1667, 0.4902], ["C", 0.3333, 0.5, 0.4902], ["C", 0.5, 0.8333, 0.4902], ["C", 0.5, 0.3333, 0.4902], ["C", 0.6667, 0.6667, 0.4902], ["C", 0.8333, 0.0, 0.4902], ["C", 0.6667, 0.1667, 0.4902], ["C", 0.8333, 0.5, 0.4902], ["C", 0.0, 0.8333, 0.4902], ["C", 0.0, 0.3333, 0.4902], ["Si", 0.1667, 0.6667, 0.4476], ["Si", 0.3333, 0.0, 0.4476], ["Si", 0.1667, 0.1667, 0.4476], ["Si", 0.3333, 0.5, 0.4476], ["Si", 0.5, 0.8333, 0.4476], ["Si", 0.5, 0.3333, 0.4476], ["Si", 0.6667, 0.6667, 0.4476], ["Si", 0.8333, 0.0, 0.4476], ["Si", 0.6667, 0.1667, 0.4476], ["Si", 0.8333, 0.5, 0.4476], ["Si", 0.0, 0.8333, 0.4476], ["Si", 0.0, 0.3333, 0.4476], ["C", 1.0, 0.5, 0.4336], ["C", 0.1667, 0.8333, 0.4336], ["C", 0.0, 0.0, 0.4336], ["C", 0.1667, 0.3333, 0.4336], ["C", 0.3333, 0.6667, 0.4336], ["C", 0.3333, 0.1667, 0.4336], ["C", 0.5, 0.5, 0.4336], ["C", 0.6667, 0.8333, 0.4336], ["C", 0.5, 1.0, 0.4336], ["C", 0.6667, 0.3333, 0.4336], ["C", 0.8333, 0.6667, 0.4336], ["C", 0.8333, 0.1667, 0.4336], ["Si", 1.0, 0.5, 0.3908], ["Si", 0.1667, 0.8333, 0.3908], ["Si", 0.0, 0.0, 0.3908], ["Si", 0.1667, 0.3333, 0.3908], ["Si", 0.3333, 0.6667, 0.3908], ["Si", 0.3333, 0.1667, 0.3908], ["Si", 0.5, 0.5, 0.3908], ["Si", 0.6667, 0.8333, 0.3908], ["Si", 0.5, 1.0, 0.3908], ["Si", 0.6667, 0.3333, 0.3908], ["Si", 0.8333, 0.6667, 0.3908], ["Si", 0.8333, 0.1667, 0.3908], ["C", 0.1667, 0.6667, 0.3766], ["C", 0.3333, 0.0, 0.3766], ["C", 0.1667, 0.1667, 0.3766], ["C", 0.3333, 0.5, 0.3766], ["C", 0.5, 0.8333, 0.3766], ["C", 0.5, 0.3333, 0.3766], ["C", 0.6667, 0.6667, 0.3766], ["C", 0.8333, 0.0, 0.3766], ["C", 0.6667, 0.1667, 0.3766], ["C", 0.8333, 0.5, 0.3766], ["C", 0.0, 0.8333, 0.3766], ["C", 0.0, 0.3333, 0.3766], ["H", 0.1667, 0.6667, 0.3525], ["H", 0.3333, 0.0, 0.3525], ["H", 0.1667, 0.1667, 0.3525], ["H", 0.3333, 0.5, 0.3525], ["H", 0.5, 0.8333, 0.3525], ["H", 0.5, 0.3333, 0.3525], ["H", 0.6667, 0.6667, 0.3525], ["H", 0.8333, 0.0, 0.3525], ["H", 0.6667, 0.1667, 0.3525], ["H", 0.8333, 0.5, 0.3525], ["H", 0.0, 0.8333, 0.3525], ["H", 0.0, 0.3333, 0.3525], ["Si", 0.9939, 0.4931, 0.9975], ["Si", 0.1663, 0.8368, 0.9983], ["Si", 0.003, 0.0034, 0.0031], ["Si", 0.1691, 0.3379, 0.9997], ["Si", 0.3353, 0.6673, 0.9998], ["Si", 0.3358, 0.1678, 0.0008], ["Si", 0.5013, 0.5012, 0.0001], ["Si", 0.6697, 0.8375, 0.9999], ["Si", 0.5006, 0.9975, 0.9999], ["Si", 0.6656, 0.3262, 0.0008], ["Si", 0.835, 0.6678, 0.0006], ["Si", 0.8372, 0.1656, 0.0002], ["C", 0.1637, 0.665, 0.0112], ["C", 0.3353, 0.9992, 0.0141], ["C", 0.17, 0.1711, 0.0149], ["C", 0.3355, 0.5013, 0.0142], ["C", 0.5012, 0.833, 0.0141], ["C", 0.5027, 0.3347, 0.0138], ["C", 0.6681, 0.6689, 0.0133], ["C", 0.8344, 1.0, 0.015], ["C", 0.668, 0.1624, 0.0144], ["C", 0.832, 0.4982, 0.0134], ["C", 0.0004, 0.8337, 0.0147], ["C", 0.0007, 0.3337, 0.014], ["Si", 0.1655, 0.6661, 0.0555], ["Si", 0.3336, 0.9993, 0.0565], ["Si", 0.1675, 0.1681, 0.057], ["Si", 0.3335, 0.5, 0.0567], ["Si", 0.5002, 0.8333, 0.0567], ["Si", 0.5004, 0.3336, 0.0567], ["Si", 0.6668, 0.6673, 0.0565], ["Si", 0.833, 0.9999, 0.0572], ["Si", 0.6668, 0.1655, 0.0568], ["Si", 0.8334, 0.4995, 0.0564], ["Si", 0.0002, 0.8331, 0.057], ["Si", 0.0, 0.3336, 0.0565], ["C", 0.1667, 0.5, 0.0708], ["C", 0.3333, 0.8333, 0.0708], ["C", 0.1667, 1.0, 0.0708], ["C", 0.3333, 0.3333, 0.0708], ["C", 0.5, 0.6667, 0.0708], ["C", 0.5, 0.1667, 0.0708], ["C", 0.6667, 0.5, 0.0708], ["C", 0.8333, 0.8333, 0.0708], ["C", 0.6667, 1.0, 0.0708], ["C", 0.8333, 0.3333, 0.0708], ["C", 0.0, 0.6667, 0.0708], ["C", 0.0, 0.1667, 0.0708], ["Si", 0.1667, 0.5, 0.1136], ["Si", 0.3333, 0.8333, 0.1136], ["Si", 0.1667, 1.0, 0.1136], ["Si", 0.3333, 0.3333, 0.1136], ["Si", 0.5, 0.6667, 0.1136], ["Si", 0.5, 0.1667, 0.1136], ["Si", 0.6667, 0.5, 0.1136], ["Si", 0.8333, 0.8333, 0.1136], ["Si", 0.6667, 1.0, 0.1136], ["Si", 0.8333, 0.3333, 0.1136], ["Si", 0.0, 0.6667, 0.1136], ["Si", 0.0, 0.1667, 0.1136], ["C", 0.1667, 0.6667, 0.1278], ["C", 0.3333, 0.0, 0.1278], ["C", 0.1667, 0.1667, 0.1278], ["C", 0.3333, 0.5, 0.1278], ["C", 0.5, 0.8333, 0.1278], ["C", 0.5, 0.3333, 0.1278], ["C", 0.6667, 0.6667, 0.1278], ["C", 0.8333, 0.0, 0.1278], ["C", 0.6667, 0.1667, 0.1278], ["C", 0.8333, 0.5, 0.1278], ["C", 0.0, 0.8333, 0.1278], ["C", 0.0, 0.3333, 0.1278], ["Si", 0.1667, 0.6667, 0.1703], ["Si", 0.3333, 0.0, 0.1703], ["Si", 0.1667, 0.1667, 0.1703], ["Si", 0.3333, 0.5, 0.1703], ["Si", 0.5, 0.8333, 0.1703], ["Si", 0.5, 0.3333, 0.1703], ["Si", 0.6667, 0.6667, 0.1703], ["Si", 0.8333, 0.0, 0.1703], ["Si", 0.6667, 0.1667, 0.1703], ["Si", 0.8333, 0.5, 0.1703], ["Si", 0.0, 0.8333, 0.1703], ["Si", 0.0, 0.3333, 0.1703], ["C", 1.0, 0.5, 0.1844], ["C", 0.1667, 0.8333, 0.1844], ["C", 0.0, 0.0, 0.1844], ["C", 0.1667, 0.3333, 0.1844], ["C", 0.3333, 0.6667, 0.1844], ["C", 0.3333, 0.1667, 0.1844], ["C", 0.5, 0.5, 0.1844], ["C", 0.6667, 0.8333, 0.1844], ["C", 0.5, 1.0, 0.1844], ["C", 0.6667, 0.3333, 0.1844], ["C", 0.8333, 0.6667, 0.1844], ["C", 0.8333, 0.1667, 0.1844], ["Si", 1.0, 0.5, 0.2271], ["Si", 0.1667, 0.8333, 0.2271], ["Si", 0.0, 0.0, 0.2271], ["Si", 0.1667, 0.3333, 0.2271], ["Si", 0.3333, 0.6667, 0.2271], ["Si", 0.3333, 0.1667, 0.2271], ["Si", 0.5, 0.5, 0.2271], ["Si", 0.6667, 0.8333, 0.2271], ["Si", 0.5, 1.0, 0.2271], ["Si", 0.6667, 0.3333, 0.2271], ["Si", 0.8333, 0.6667, 0.2271], ["Si", 0.8333, 0.1667, 0.2271], ["C", 0.1667, 0.6667, 0.2413], ["C", 0.3333, 0.0, 0.2413], ["C", 0.1667, 0.1667, 0.2413], ["C", 0.3333, 0.5, 0.2413], ["C", 0.5, 0.8333, 0.2413], ["C", 0.5, 0.3333, 0.2413], ["C", 0.6667, 0.6667, 0.2413], ["C", 0.8333, 0.0, 0.2413], ["C", 0.6667, 0.1667, 0.2413], ["C", 0.8333, 0.5, 0.2413], ["C", 0.0, 0.8333, 0.2413], ["C", 0.0, 0.3333, 0.2413], ["H", 0.1667, 0.6667, 0.2655], ["H", 0.3333, 0.0, 0.2655], ["H", 0.1667, 0.1667, 0.2655], ["H", 0.3333, 0.5, 0.2655], ["H", 0.5, 0.8333, 0.2655], ["H", 0.5, 0.3333, 0.2655], ["H", 0.6667, 0.6667, 0.2655], ["H", 0.8333, 0.0, 0.2655], ["H", 0.6667, 0.1667, 0.2655], ["H", 0.8333, 0.5, 0.2655], ["H", 0.0, 0.8333, 0.2655], ["H", 0.0, 0.3333, 0.2655], ["O", 0.0355, 0.5079, 0.6542], ["O", 0.3325, 0.7026, 0.6553], ["O", 0.2976, 0.1493, 0.7838], ["O", 0.8252, 0.6911, 0.8611], ["O", 0.3854, 0.044, 0.7467], ["Al", 0.1696, 0.9975, 0.6726], ["O", 0.8338, 0.3292, 0.7987], ["O", 0.406, 0.5179, 0.7483], ["O", 0.0407, 0.2251, 0.7072], ["O", 0.7812, 0.2955, 0.9162], ["O", 0.9668, 0.1468, 0.9159], ["Al", 0.1688, 0.0203, 0.9483], ["O", 0.3196, 0.1515, 0.6559], ["O", 0.4853, 0.6828, 0.8007], ["Al", 0.5083, 0.8346, 0.7816], ["O", 0.5419, 0.2348, 0.6996], ["Al", 0.6602, 0.1809, 0.6783], ["Al", 0.3826, 0.5273, 0.826], ["Al", 0.817, 0.8533, 0.8527], ["O", 0.4552, 0.6751, 0.9148], ["Al", 0.4784, 0.8584, 0.6794], ["O", 0.6281, 0.0216, 0.702], ["O", 0.6267, 0.9883, 0.914], ["O", 0.8096, 0.4643, 0.7365], ["O", 0.7541, 0.554, 0.8047], ["O", 0.6682, 0.3022, 0.9642], ["O", 0.9122, 0.6359, 0.9175], ["O", 0.8633, 0.3456, 0.6992], ["Al", 0.3661, 0.2222, 0.9012], ["Al", 0.9878, 0.3239, 0.675], ["O", 0.8698, 0.8382, 0.925], ["O", 0.5533, 0.5486, 0.8337], ["B", 0.1917, 0.3375, 0.7052], ["Al", 0.7003, 0.5261, 0.843], ["O", 0.9956, 0.5514, 0.7804], ["B", 0.9753, 0.4271, 0.7966], ["Al", 0.6722, 0.9083, 0.7223], ["O", 0.356, 0.6756, 0.9631], ["O", 0.8297, 0.9145, 0.7064], ["Al", 0.461, 0.1334, 0.7829], ["O", 0.6878, 0.9178, 0.7623], ["O", 0.4898, 0.465, 0.6561], ["O", 0.1373, 0.9993, 0.7112], ["Al", 0.1231, 0.4717, 0.8742], ["B", 0.9076, 0.477, 0.7139], ["O", 0.6813, 0.8626, 0.9622], ["O", 0.0943, 0.428, 0.8061], ["O", 0.5038, 0.1737, 0.9079], ["O", 0.159, 0.8614, 0.9622], ["B", 0.3115, 0.7301, 0.8417], ["Al", 0.7858, 0.4459, 0.7794], ["Al", 0.3196, 0.5206, 0.9334], ["Al", 0.8639, 0.977, 0.7856], ["Al", 0.1858, 0.0183, 0.7578], ["O", 0.645, 0.467, 0.927], ["Al", 0.2986, 0.1787, 0.8257], ["O", 0.4107, 0.8537, 0.8549], ["O", 0.8526, 0.159, 0.9628], ["O", 0.6715, 0.3173, 0.6529], ["Al", 0.4519, 0.3369, 0.685], ["O", 0.9947, 0.9845, 0.8648], ["O", 0.2898, 0.5906, 0.8514], ["Al", 0.0034, 0.3122, 0.9382], ["O", 0.1865, 0.096, 0.9136], ["O", 0.1548, 0.8321, 0.6554], ["O", 0.6805, 0.3859, 0.8626], ["Al", 0.0908, 0.1527, 0.8856], ["O", 0.0112, 0.0161, 0.966], ["O", 0.7064, 0.9062, 0.8708], ["O", 0.1566, 0.9936, 0.8277], ["O", 0.0017, 0.9841, 0.6557], ["Al", 0.9715, 0.6737, 0.8788], ["Al", 0.8631, 0.9933, 0.941], ["Al", 0.6135, 0.1464, 0.9371], ["O", 0.6011, 0.3014, 0.7686], ["O", 0.9609, 0.4576, 0.9603], ["Al", 0.4991, 0.0206, 0.8361], ["O", 0.5124, 0.9884, 0.7967], ["B", 0.0978, 0.9397, 0.8545], ["O", 0.2856, 0.2128, 0.8664], ["O", 0.5137, 0.0084, 0.654], ["O", 0.511, 0.7526, 0.7092], ["Al", 0.3516, 0.6158, 0.7275], ["O", 0.4948, 0.5071, 0.963], ["O", 0.3278, 0.1604, 0.9646], ["O", 0.0295, 0.603, 0.7074], ["O", 0.396, 0.391, 0.9185], ["O", 0.828, 0.1832, 0.655], ["O", 0.0754, 0.2913, 0.8628], ["B", 0.8733, 0.7218, 0.9345], ["O", 0.0119, 0.542, 0.8692], ["Al", 0.8182, 0.8401, 0.6701], ["O", 0.2087, 0.477, 0.7062], ["Al", 0.1605, 0.7062, 0.7831], ["O", 0.7844, 0.8295, 0.8119], ["Al", 0.6664, 0.2533, 0.8837], ["O", 0.6636, 0.8394, 0.6547], ["O", 0.3043, 0.8123, 0.6999], ["Al", 0.6204, 0.3451, 0.7305], ["B", 0.5223, 0.4558, 0.9358], ["O", 0.1474, 0.4505, 0.9134], ["O", 0.2889, 0.2954, 0.7033], ["O", 0.1289, 0.3183, 0.6543], ["O", 0.6445, 0.0935, 0.8649], ["Al", 0.0047, 0.0501, 0.7192], ["Al", 0.2964, 0.8681, 0.7358], ["O", 0.2431, 0.7361, 0.8166], ["Al", 0.0827, 0.2753, 0.8225], ["O", 0.1465, 0.832, 0.7602], ["Al", 0.156, 0.6736, 0.6765], ["O", 0.9446, 0.1201, 0.8088], ["O", 0.5589, 0.463, 0.7183], ["B", 0.6569, 0.9867, 0.8828], ["O", 0.0047, 0.0109, 0.758], ["O", 0.1147, 0.8459, 0.8717], ["O", 0.3342, 0.7411, 0.7568], ["O", 0.168, 0.3605, 0.9627], ["O", 0.6551, 0.6254, 0.7593], ["O", 0.2734, 0.3386, 0.8183], ["Al", 0.5166, 0.8205, 0.939], ["O", 0.8279, 0.6938, 0.6557], ["Al", 0.65, 0.6509, 0.7985], ["Al", 0.803, 0.4563, 0.9382], ["B", 0.5389, 0.5379, 0.7422], ["O", 0.4583, 0.155, 0.8255], ["O", 0.8374, 0.6577, 0.9637], ["O", 0.5125, 0.9919, 0.9621]]}, "definitions": "The barrier for holes is the channel's valence edge less the insulator's, and that for electrons is the insulator's conduction edge less the channel's. By our own rule, the glass's valence edge passes over one filled level for every 20 anions, which in oxides usually puts it 0.2 to 0.7 eV under the highest, and with nitrogen can put it further. Its conduction edge passes over up to as many empty levels that are spread over fewer than ten atoms.", "run_times": ["r²SCAN and HSE06 on the channel's crystal (8 atoms): 8 s on 16 vCPUs (Intel Xeon).", "melt, quench and vibrations of the glass with PET-MAD, 6 runs (125 atoms): 2,218 to 2,417 s each on 4 vCPUs (AMD EPYC).", "r²SCAN relaxation of the glass in the DFT code, 6 runs (125 atoms): 104 to 280 s each on 16 vCPUs (AMD EPYC).", "levels of the glass in the DFT code, once with HSE06 and twice with dielectric-dependent PBE0, 6 runs (125 atoms): 142 to 406 s each on 16 vCPUs (AMD EPYC, Intel Xeon).", "melt and quench of the insulator on the channel with PET-MAD, 10 runs (295 atoms): 812 to 2,198 s each on 16 vCPUs (AMD EPYC, Intel Xeon).", "r²SCAN relaxation of the stack in the DFT code, 10 runs (391 atoms): 185 to 352 s each on 16 vCPUs (AMD EPYC, Intel Xeon)."]}